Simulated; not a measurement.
{"formula": "K3Co2Cl8", "space_group": "P-1", "property": "magnetic ground state among collinear orders", "method": {"name": "r²SCAN+U+rVV10 (U = 2.3 eV on Co)", "program": "dft", "known_error": "On oxides and halides with a U in our tests, it told rightly whether a magnet has a net moment or is an antiferromagnet in 158 of 184, missed measured ordered moments by 0.3 μB on average, and gave an order to 10 of 11 that really have none. Its competing phases and elements may have used any of our builds. Put on one zero, their energies agreed within 0.13 meV per atom in nine of ten, but about one magnetic run in fifty ended in another state."}, "notes": ["The moments are spins alone, and a site's is that within a sphere whose radius is about 0.4 of its atom's shortest bond.", "A label such as Cl3 counts that element's sites, in the structure's order.", "With a U, an order of the d orbitals can distort a crystal far more than it really does."], "caution": "Some of these results are doubtful; see the notes after them.", "structure": {"cell": {"a": 6.912, "b": 6.97, "c": 9.37, "alpha": 68.5, "beta": 68.47, "gamma": 60.72}, "sites": [["K", "1a", 0, 0, 0], ["K", "2i", 0.2043, 0.2034, 0.3951], ["Co", "2i", 0.4075, 0.4087, 0.7783], ["Cl", "2i", 0.2189, 0.6884, 0.3075], ["Cl", "2i", 0.2187, 0.7758, 0.6861], ["Cl", "2i", 0.3132, 0.3319, 0.0385], ["Cl", "2i", 0.3208, 0.2102, 0.6914]], "relaxed_in": "r²SCAN+U+rVV10 (U = 2.3 eV on Co)", "starting_structure": "a calculated one from the Alexandria database"}, "values": {"magnetic_order": "antiferromagnetic", "kind_of_order_is_decided_in_this_method": false, "net_moment_μB_per_formula_unit": 0.0, "site_moments_μB": {"Co": [2.71, -2.71], "Cl3": [0.11, -0.11], "Cl1": [0.11, -0.11], "Cl2": [0.1, -0.1], "Cl4": [0.1, -0.1]}, "list_of_orders_from_another_structure_or_filling": [{"order": "the ground state's order (spins opposed in none of the Co–Co pairs at 4.77 Å, half at 5.46 Å and all at 5.56 Å)", "energy_meV_per_magnetic_atom": -3.7}, {"order": "spins opposed in none of the Co–Co pairs at 4.77 Å, half at 5.46 Å and none at 5.56 Å", "energy_meV_per_magnetic_atom": -3.6}, {"order": "spins opposed in none of the Co–Co pairs at 4.77 Å, none at 5.46 Å and all at 5.56 Å", "energy_meV_per_magnetic_atom": -3.1}, {"order": "spins opposed in none of the Co–Co pairs at 4.77 Å, all at 5.46 Å and none at 5.56 Å", "energy_meV_per_magnetic_atom": -0.7}, {"order": "parallel spins", "energy_meV_per_magnetic_atom": 0}, {"order": "spins opposed in all of the Co–Co pairs at 4.77 Å, none at 5.46 Å and all at 5.56 Å", "energy_meV_per_magnetic_atom": 8.3}]}, "ground_state": {"method": "r²SCAN+U+rVV10", "program": "dft", "energy_above_hull_meV_per_atom": 61}, "notes_on_the_results": {"notes": ["By their coarse meshes of k-points, the list's energies can be several meV off.", "The runs in the list of orders had another structure, spin state or filling of the orbitals than the ground state, so their energies don't measure the coupling of its spins.", "The crystal's relaxation began in space group R-3m with 13 atoms in the primitive cell, and didn't keep that symmetry.", "The magnetic order is undecided, since the lowest states are too close to rank with confidence. One of them has a net moment of 7.0 μB per formula unit, and the values are for another. Spins are parallel out to 5.47 Å, and opposed in all of the Co–Co pairs at 5.50 Å and in all at 5.55 Å. The spins form alternating (1 −1 0) layers, 3.5 Å apart.", "This is the lowest state found from 13 collinear starts. The list's distances and energies, per Co, are from rougher runs with fewer k-points, on the structure to which parallel spins first relaxed. With the two compared states relaxed and with the full k-points, this state lies 2.2 meV per Co below parallel spins. The list leaves out further states, from +3.0 up.", "Parallel spins gain 25 meV per Co by a distortion that changes the crystal's symmetry, to which an opposed order led, and the comparison allows for that.", "The electrons with a U may settle in several states, and this is the lowest that a search found in this cell. The orbitals with a U have less symmetry than the starting structure, and the atoms were free to follow. A run that starts from free atoms' orbitals, with high parallel spins, ends instead in another metallic state. That lies 5 meV per atom above the lowest state that a search of the orbitals finds, with both on a starting guess that a learned potential had relaxed and DFT hadn't.", "The ground state's Fermi level lies about 0.1 eV below a gap of about 2.5 eV, with 2 holes between them for every 26 atoms.", "The crystal comes out as a metal with its U, which suits insulators: a U favours moments, and an order of charges or orbitals that would open a gap can be missed."]}}